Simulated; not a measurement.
{"formula": "IrPd3Ge2", "space_group": "Ibam", "property": "Mössbauer parameters", "of": {"nucleus": "193Ir"}, "method": {"name": "r²SCAN", "program": "dft", "known_error": "These runs use's own PAW data, which differ from the ground state's."}, "notes": ["Spin–orbit coupling is left out, which can move the gradients at and beside Ir. In our tests it moved some heavy elements' by next to nothing, and Bi's in Bi₂Se₃ by over half.", "Where the asymmetry is near 1, the signs and Vzz's axis say little."], "structure": {"cell": {"a": 5.419, "b": 12.671, "c": 5.47}, "sites": [["Ir", "4a", 0, 0, 0.25], ["Pd", "4b", 0.5, 0, 0.25], ["Pd", "8j", 0.2314, 0.3141, 0], ["Ge", "8j", 0.2325, 0.1249, 0]], "relaxed_in": "r²SCAN", "starting_structure": "a calculated one from the Alexandria database"}, "values": {"sites": {"Ir": {"isomer_shift_mm_per_s": -0.61, "quadrupole_splitting_mm_per_s": 2.57, "Vzz_1e21_V_per_m2": 14.8, "asymmetry": 0.9, "Vzz_axis": "along b"}}}, "ground_state": {"method": "r²SCAN", "program": "dft", "energy_above_hull_meV_per_atom": 64, "magnetic_order": "none"}, "notes_on_the_results": {"notes": ["The parameters are for atoms at rest. Velocities are for the γ ray of 73 keV. The splitting has the sign of eQVzz, for the ground level's tabulated quadrupole moment Q of +751 mb (Stone, IAEA, INDC(NDS)-0833, 2021).", "By Löwdin's projections in the DFT code, Ir's d orbitals hold 8.12 electrons, and dxy + dx²−y² − (dxz + dyz)/2 − dz² is −0.05, with z along the axis of Vzz. These counts move charge from anions to cations, so they compare only between sites with like neighbours, and to about 0.03 electron. A positive imbalance makes Vzz more positive, but uneven p orbitals, which aren't counted, often outweigh it.", "The isomer shift is against Ir metal, from the density at the nucleus by a straight line that is fitted to the measured shifts of 7 sites. So few sites make the known error itself unsure, and five of them are complex ions, which we calculated in salts of our own choice."]}, "run_times": {"this_property": ["r²SCAN single point with electric field gradients (12 atoms, 1,125 k-points): 2.2 min on 4 vCPUs (Intel Xeon).", "r²SCAN single point with electric field gradients on a coarser k-mesh as a check (12 atoms, 480 k-points): 52 s on 4 vCPUs (Intel Xeon).", "r²SCAN single point (12 atoms, 480 k-points): 16 s on 16 vCPUs (AMD EPYC).", "Together these used 16 vCPU-minutes."]}}